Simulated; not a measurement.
{"formula": "AgCuGaF6", "space_group": "C2/c", "property": "orbital make-up of the electronic states", "method": {"name": "r²SCAN+U (U = 3 eV on Cu), with Löwdin's projections of the states", "program": "our DFT code", "known_error": "In our tests on eleven compounds of Cr to Ni, VASP's U, which acts on other orbitals than our DFT code's, gave the d states 1 to 9 points more of the valence edge, in one made the lowest empty state another band's, and moved the d states' centre up by up to 0.4 eV and the anion's p down by up to 0.6 in the five where those were compared, while another choice of orbitals often changes a share by 10 to 60% of itself."}, "notes": ["Our DFT code projects the states on free atoms' orbitals, made orthogonal by Löwdin's method, and our own script averages over energy, so counts and shares are approximate.", "A shell's centre is the mean energy of the middle 80% of its filled states, over all its element's atoms, and its marks are the means around their 10% and 90% points. Its count includes its share of the bonds, so a formally empty shell has one too.", "What a shell has below the lowest energy that is counted, as in the 2s bands of N, O and F, is left out, so its count can be short.", "Energies are from the valence-band top, and states are counted down to −12 eV, or −17 for Ga 4s. A shell may have gaps between its marks, so its centre is a mean and needn't be a level. Weight in a distant band can pull a mark far out, and the centre too.", "The U lowers the filled states of the shell that it acts on and raises the empty ones, so these figures depend on its size.", "The shares of the highest filled and the lowest empty state are means over any states that are degenerate with them. Those within 0.3 eV can differ, since a flatter band nearby can outweigh that state.", "The rest of the states lies in shells that aren't named, such as most elements' outer s, or in no orbital, as between the atoms. Most metals' empty p shells aren't projected on, so their neighbours' counts and shares take in part of that weight.", "The remaining notes are on the crystal's structure and ground state.", "In our tests on five chlorides and bromides, the gap in r²SCAN with a U was up to 1.5 eV too narrow. We have tested no fluoride, whose gap may be several eV too narrow.", "r²SCAN+U can choose the wrong magnetic order, or give one to a crystal that really has none.", "Where Cu is beyond divalent, the gap and the moments can be false: r²SCAN with a U gave both to LaCuO₃, whose films are paramagnetic metals (Wang et al., arXiv:2504.07369, 2025).", "With a U, an order of the d orbitals can distort a crystal far more than it really does."], "caution": "The crystal's structure or ground state is in some doubt; see the notes after the results.", "structure": {"cell": {"a": 5.145, "b": 9.208, "c": 10.294, "beta": 90.77}, "sites": [["Ag", "4a", 0, 0, 0], ["Cu", "4e", 0, 0.3303, 0.25], ["Ga", "4e", 0, 0.6633, 0.25], ["F", "8f", 0.1371, 0.4872, 0.6482], ["F", "8f", 0.1838, 0.1886, 0.653], ["F", "8f", 0.2052, 0.181, 0.1409]], "relaxed_in": "r²SCAN+U (U = 3 eV on Cu)", "starting_structure": "a calculated one from the Alexandria database"}, "values": {"filled_shells": {"Ag 4d": {"electrons_per_atom": 10.0, "centre_eV": -0.67, "lower_mark_eV": -1.8, "upper_mark_eV": -0.1}, "Cu 3d": {"electrons_per_atom": 9.1, "centre_eV": -4.28, "lower_mark_eV": -6.7, "upper_mark_eV": -2.2}, "Ga 4s": {"electrons_per_atom": 0.4, "centre_eV": -7.65, "lower_mark_eV": -7.9, "upper_mark_eV": -6.0}, "Ga 4p": {"electrons_per_atom": 0.5, "centre_eV": -5.73, "lower_mark_eV": -6.5, "upper_mark_eV": -3.6}, "F 2p": {"electrons_per_atom": 5.6, "centre_eV": -4.49, "lower_mark_eV": -6.5, "upper_mark_eV": -3.0}}, "shares_within_0.3_eV_of_the_valence_band_top_percent": {"Ag 4d": 84, "F 2p": 13, "Cu 3d": 1, "the rest": 1}, "shares_within_0.3_eV_of_the_conduction_band_bottom_percent": {"Cu 3d": 79, "F 2p": 16, "Ag 4d": 1, "the rest": 3}, "shares_of_the_highest_filled_state_percent": {"Ag 4d": 80, "F 2p": 18, "Cu 3d": 1, "the rest": 1}, "shares_of_the_lowest_empty_state_percent": {"Cu 3d": 79, "F 2p": 15, "Ag 4d": 1, "Ga 4p": 1, "the rest": 4}}, "ground_state": {"method": "r²SCAN+U", "program": "our DFT code", "energy_above_hull_meV_per_atom": 30, "magnetic_order": "antiferromagnetic", "kind_of_order_is_decided_in_this_method": false}, "notes_on_the_results": {"notes": ["The remaining notes are on the crystal's structure and ground state.", "The crystal's relaxation began in space group P-31c with 18 atoms in the primitive cell, and didn't keep that symmetry.", "The magnetic order is undecided, since the lowest states are too close to rank with confidence.", "The gap depends on the order: in r²SCAN+U and on the same k-points, another state, with a net moment of 1.0 μB per formula unit, has a gap that is 0.07 eV narrower.", "The electrons with a U may settle in several states, and this is the lowest that a search found in this cell."]}, "run_times": {"this_property": ["Our DFT code, r²SCAN+U single point with density of states (18 atoms, 108 k-points, 1,014-point k-mesh for the density of states, spin-polarised): 2.7 min on 16 vCPUs (AMD EPYC)."]}}